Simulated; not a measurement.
{"formula": "BiAsO3", "space_group": "P2_1/c", "property": "orbital make-up of the electronic states", "method": {"name": "r²SCAN+rVV10, with Löwdin's projections of the states", "program": "our DFT code", "known_error": "In our tests on 61 crystals, our DFT code and VASP agreed within 0.05 eV on a centre and 1 point on a share nine times in ten, but another choice of orbitals often changes a share by 10 to 60% of itself, and typically moves a centre by 0.1 eV, or by 0.3 for an early metal's d and 0.7 for a metal's p."}, "notes": ["Our DFT code projects the states on free atoms' orbitals, made orthogonal by Löwdin's method, and our own script averages over energy, so counts and shares are approximate.", "A shell's centre is the mean energy of the middle 80% of its filled states, over all its element's atoms, and its marks are the means around their 10% and 90% points. Its count includes its share of the bonds, so a formally empty shell has one too.", "What a shell has below the lowest energy that is counted, as in the 2s bands of N, O and F, is left out, so its count can be short.", "Energies are from the valence-band top, and states are counted down to −12 eV, or −17 for Bi 6s and As 4s. A shell may have gaps between its marks, so its centre is a mean and needn't be a level. Weight in a distant band can pull a mark far out, and the centre too.", "The shares of the highest filled and the lowest empty state are means over any states that are degenerate with them. Those within 0.3 eV can differ, since a flatter band nearby can outweigh that state.", "The rest of the states lies in shells that aren't named, such as most elements' outer s, or in no orbital, as between the atoms.", "These states are calculated without spin–orbit coupling, which would split Bi 6p.", "The remaining notes are on the crystal's structure and ground state.", "Without spin–orbit coupling, a wide gap in r²SCAN+rVV10 of an oxide of Bi is typically within about 10% of the measured edge of absorption.", "With spin–orbit coupling a gap in r²SCAN+rVV10 is usually too narrow, so it needn't be nearer the real one than the gap without."], "values": {"filled_shells": {"Bi 6s": {"electrons_per_atom": 1.8, "centre_eV": -8.77, "lower_mark_eV": -10.9, "upper_mark_eV": -1.9}, "Bi 6p": {"electrons_per_atom": 1.4, "centre_eV": -4.06, "lower_mark_eV": -6.4, "upper_mark_eV": -1.4}, "As 4s": {"electrons_per_atom": 1.3, "centre_eV": -7.28, "lower_mark_eV": -10.8, "upper_mark_eV": -0.7}, "As 4p": {"electrons_per_atom": 1.8, "centre_eV": -4.13, "lower_mark_eV": -6.5, "upper_mark_eV": -0.8}, "O 2p": {"electrons_per_atom": 5.0, "centre_eV": -3.31, "lower_mark_eV": -7.1, "upper_mark_eV": -1.3}}, "shares_within_0.3_eV_of_the_valence_band_top_percent": {"O 2p": 51, "As 4p": 21, "As 4s": 20, "Bi 6p": 4, "Bi 6s": 2, "the rest": 2}, "shares_within_0.3_eV_of_the_conduction_band_bottom_percent": {"Bi 6p": 55, "As 4p": 12, "O 2p": 11, "As 4s": 4, "Bi 6s": 1, "the rest": 18}, "shares_of_the_highest_filled_state_percent": {"O 2p": 49, "As 4s": 22, "As 4p": 21, "Bi 6p": 4, "Bi 6s": 2, "the rest": 2}, "shares_of_the_lowest_empty_state_percent": {"Bi 6p": 59, "As 4p": 10, "O 2p": 8, "As 4s": 3, "the rest": 20}}, "structure": {"cell": {"a": 4.479, "b": 12.333, "c": 6.717, "beta": 126.4}, "sites": [["Bi", "4e", 0.195, 0.1465, 0.1725], ["As", "4e", 0.2698, 0.0793, 0.727], ["O", "4e", 0.0474, 0.5736, 0.6963], ["O", "4e", 0.0908, 0.1907, 0.5185], ["O", "4e", 0.3999, 0.6504, 0.494]], "relaxed_in": "r²SCAN+rVV10", "starting_structure": "a calculated one from the Alexandria database"}, "ground_state": {"method": "r²SCAN+rVV10", "program": "our DFT code", "energy_above_hull_meV_per_atom": 0, "magnetic_order": "none"}, "run_times": {"this_property": ["Our DFT code, r²SCAN+rVV10 single point with density of states (20 atoms, 90 k-points, 650-point k-mesh for the density of states): 50 s on 16 vCPUs (AMD EPYC)."]}}